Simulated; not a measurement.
{"property": "binding energies and charge levels of a defect pair", "host": "wurtzite ZnO", "formula": "ZnO", "space_group": "P6_3mc", "defect": "Ga on a site of Zn next to Ga on a site of Zn", "symbol": "Ga_Zn–Ga_Zn", "method": "The defects' values and the gaps are calculated by DFT, and not measured. The main ones are the hybrid HSE06's, with PBE0's and r²SCAN's beside them where those were obtained. The program is the DFT code, a plane-wave PAW code, at 420 eV, with one mean-value k-point in each supercell. In every functional the cell is held at r²SCAN's lattice, and the host's sites and the distances between them are r²SCAN's. At each charge r²SCAN relaxed many starts in the small cell (sites, bonds made or broken, spins and random moves), and the best of those in the main cell. HSE06 then relaxed the best few at the charges that might be stable, with further starts where a carrier might settle on one atom. PBE0, whose gap is wider, relaxed HSE06's lowest states again. Charged cells have Kumagai and Oba's correction (Phys. Rev. B 89, 195205), by our own code, with the static permittivity. Band edges are the perfect crystal's in the same functional, a hybrid's from a coarse mesh plus r²SCAN's change to a fine one, and they aren't shifted to the measured gap. As a check of the size, r²SCAN's lowest structures were relaxed again in the large cell. There is no spin–orbit coupling, dispersion term or vibrational energy. Each run's spin is collinear and fixed. Open shells with no net spin were tried only on dangling bonds in a covalent crystal, or where some moments had turned over by themselves. Holes on separate anions were mostly tried only with parallel spins, so their net spin is undecided.", "known_error": "Against 60 measured levels of pairs, most of them in Si and none a deep one in an oxide, this method's HSE06 missed by 0.09 eV on average and by at most 0.42, so close levels or spins may be in the wrong order, and 14 of the 60 came out metastable or at or beyond a band's edge. Against 18 measured binding energies HSE06 missed by 0.21 eV on average and by at most 0.74, nearly always binding too strongly. Other functionals' values weren't checked against measurements. Levels in wide-gap oxides and nitrides are probably less sure, since they move with the share of exact exchange. The large cell moved about 95% of r²SCAN's levels and bindings by 0.09 eV or less, though it tends to move a layered host's further. Searching 61 defects again, with three times the random moves, found a lower state in HSE06 for 5 of them, by 0.2 to 0.5 eV, and at 7 of 183 stable charges.", "definitions": "The two parts are nearest neighbours of their kinds of site, and an interstitial lies beside its partner or on an atom beside it. A binding energy is the separate parts' energy less the pair's, so it's positive where they attract. At a fixed charge the parts share it in the cheapest way that their counted states allow, which may leave a hole (h⁺) or an electron (e⁻) to the crystal. At a given Fermi level each has its own stable charge, and electrons come and go at that level. A neutral defect is the lowest of its neutral state and its charged ones with their carriers given to the crystal, at the band's edge or self-trapped. Each charge has the lowest sites, shape and spin that were found for it, so a level may join states on unlike sites. Levels are thermodynamic. Stable charges, structures and unlabelled values are HSE06's. A level at or just beyond an edge is of a localised state, and may lie inside the real gap, above all where HSE06's is too narrow. Another functional's values are for the same charges, from its own valence band, and may lie outside its own gap. They're left out where no such state was obtained in it, or its lowest isn't counted. A state isn't counted if a carrier has over 30% of its weight spread on the far half of the atoms, so shallow, hydrogen-like levels are missing, and such a donor or acceptor shows as charged across the gap. Nor is one in which the host breaks down at an extreme charge, by joining its anions with more holes than the parts bring or by further atoms leaving their sites, though most that have a milder charge's shape do count, as do most pairs with v_O at +2. Such states weren't searched in full. A state's energy is its cell's less the perfect cell's, with its electrons exchanged at the valence band's top and no reservoir for its atoms. Its nearest atoms are in Å from its middle. An atom's moment is the spin in its share of the cell, which can be a neighbour's dangling bond's. A small v is a vacancy.", "notes_with_values_in_HSE06_unless_they_name_another_method": [], "band_gap_eV": {"HSE06": 2.53, "PBE0": 3.21, "r2SCAN": 1.24}, "binding_energies": {"at_fixed_charge": [{"reaction": "Ga_Zn(+1) + Ga_Zn(+1) → Ga_Zn–Ga_Zn(+2)", "binding_eV": {"HSE06": -0.56, "PBE0": -0.56, "r2SCAN": -0.54, "r2SCAN_in_the_large_cell": -0.53}}], "by_fermi_level_in_HSE06": [{"fermi_level": "the valence band's top", "reaction": "Ga_Zn(+1) + Ga_Zn(+1) → Ga_Zn–Ga_Zn(+2)", "binding_eV": {"HSE06": -0.56}}, {"fermi_level": "mid-gap", "reaction": "Ga_Zn(+1) + Ga_Zn(+1) → Ga_Zn–Ga_Zn(+2)", "binding_eV": {"HSE06": -0.56}}, {"fermi_level": "the conduction band's bottom", "reaction": "Ga_Zn(+1) + Ga_Zn(+1) → Ga_Zn–Ga_Zn(+2)", "binding_eV": {"HSE06": -0.56}}], "between_neutral_defects_in_HSE06": {"binding_eV": {"HSE06": -0.56}, "with_their_carriers_in_the_crystal": ["Ga_Zn–Ga_Zn(+2)", "Ga_Zn(+1)"]}, "further_apart_in_r2SCAN": {"charge": 2, "about": "Some pairings beyond nearest neighbours, on the nearest pair's kinds of site, each relaxed once at its spin, with no search. A negative energy means that it's bound more strongly.", "pairings": [{"sites_apart_Å": 4.56, "energy_above_the_nearest_pair_eV": {"r2SCAN": -0.22}}, {"sites_apart_Å": 4.56, "energy_above_the_nearest_pair_eV": {"r2SCAN": -0.21}}, {"sites_apart_Å": 4.56, "energy_above_the_nearest_pair_eV": {"r2SCAN": -0.2}}]}}, "stable_charges_in_HSE06": [2], "charge_transition_levels": [], "parts_alone": {"Ga_Zn": {"stable_charges_in_HSE06": [1], "charge_transition_levels": []}}, "states": [{"method": "HSE06", "charge": 2, "stable_for_fermi_levels_eV": [0.0, 2.53], "net_spin_μB": 0, "structure": "One Ga lies on a 4-fold site of Zn, with 4 O at 1.85 to 1.92 Å. One Ga lies on a 4-fold site of Zn, with 4 O at 1.85 to 1.90 Å. Those two atoms are 3.21 Å apart.", "energy_eV": {"HSE06": -934.664}, "of_which_Kumagai_Oba_correction_eV": 0.798, "nearest_atoms": ["Ga 0.00 -0.94 -1.31", "Ga 0.00 0.94 1.31", "O 1.53 -1.82 -1.86", "O -1.52 -1.82 -1.86", "O 1.53 1.80 0.71", "O -1.53 1.80 0.71", "O 0.00 0.83 -1.87", "O 0.00 0.90 3.16", "O 0.00 -0.83 0.61"]}], "search": {"charges_tried": [0, 1, 2], "r2SCAN_relaxations_in_the_small_cell": 128, "r2SCAN_relaxations_in_the_main_cell": 3, "HSE06_relaxations": 1}, "host_crystal": {"lattice": "relaxed in r²SCAN", "primitive_cell_Å": ["3.2351 0.0000 0.0000", "-1.6176 2.8017 0.0000", "0.0000 0.0000 5.2112"], "atoms_Å": ["Zn 0.0000 1.8678 5.2096", "Zn 1.6176 0.9339 2.6040", "O 0.0000 1.8678 1.9767", "O 1.6176 0.9339 4.5823"], "static_permittivity_in_r2SCAN_xx_yy_zz": [8.8, 8.8, 9.7], "supercells": {"small": {"atoms": 72, "nearest_image_Å": 10}, "main": {"atoms": 140, "nearest_image_Å": 12.4, "matrix": [[2, 4, -1], [1, -3, -1], [-4, -3, -1]], "k_point": [0.23, -0.23, 0.25]}, "large": {"atoms": 280, "nearest_image_Å": 16}}}, "run_times": ["search of many r²SCAN relaxations, four at a time, in the small cell, 5 runs (72 atoms): 346 to 932 s each on 16 vCPUs (AMD EPYC).", "r²SCAN relaxation, in the main cell, 8 runs: 40 to 80 s each on 8 vCPUs (AMD EPYC).", "HSE06 band edges, in the primitive cell (4 atoms): 8 s on 32 vCPUs (AMD EPYC).", "r²SCAN band edges, in the primitive cell, 2 runs (4 atoms): 5 to 10 s each on 32 vCPUs (AMD EPYC).", "HSE06 relaxation, in the main cell, 2 runs: 5 to 6 s each on one H100.", "r²SCAN relaxation, in the large cell: 57 s on 32 vCPUs (AMD EPYC).", "r²SCAN relaxation, in the large cell: 5 s on one H100.", "PBE0 relaxation, in the main cell, 2 runs: 5 to 6 s each on one H100.", "PBE0 band edges, in the primitive cell (4 atoms): 7 s on 32 vCPUs (AMD EPYC)."]}